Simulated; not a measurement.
{"formula": "Rb14Ba2O9", "space_group": "P-3", "property": "relaxed structure and formation energy", "method": {"name": "r²SCAN+rVV10", "program": "dft"}, "notes": ["A learned potential took the relaxation's first steps, and DFT finished it. No distortion of lower symmetry was looked for, except any that an order of spins or orbitals brings, so the crystal may be unstable against one.", "The hull is built from a list of measured and predicted phases of these elements, in the same method. Most of those were relaxed by a learned potential and then loosely by DFT, which in a few left the potential's cell as it was.", "A label such as Rb1 counts that element's sites, in the structure's order.", "The formation energy is relative to bcc Rb, bcc Ba and O₂ molecules.", "Our list of phases has no other structure of this formula, so none was compared.", "The gap in r²SCAN+rVV10 is typically 20 to 30% too narrow, by our tests."], "values": {"formation_energy_eV_per_atom": -1.389, "energy_above_hull_meV_per_atom": 9, "cohesive_energy_eV_per_atom": 3.06, "band_gap_eV": 1.56, "gap_is_direct": false, "least_direct_gap_eV": 1.63, "density_g_per_cm3": 4.16, "volume_Å3_per_atom": 25.81, "magnetic_order": "none", "dimensions_of_bonding": 3, "is_polar": false, "nearest_neighbours_Å": {"Ba–O": 2.55, "Rb–O": 2.81}, "neighbours": {"Rb1": "4 O (3 at 2.82 and 1 at 2.91 Å) [RbO₄ tetrahedron]", "Rb2": "4 O at 2.81 to 3.04 Å [RbO₄, with angles of 90 to 134°]", "Rb3": "4 O at 2.81 to 2.97 Å [RbO₄, with angles of 89 to 138°]", "Ba": "4 O (3 at 2.55 and 1 at 2.56 Å) [BaO₄ tetrahedron]", "O1": "8 Rb (2 at 2.91 and 6 at 2.94 Å)", "O2 and O3": "1 Ba at 2.55 to 2.56 Å and 6 Rb at 2.81 to 3.04 Å"}, "shortest_distances_of_other_pairs_Å": {"Rb–Rb": 3.33, "Rb–Ba": 3.54}, "lowest_mixture_of_other_formulas": [{"formula": "Rb6BaO4", "space_group": "P6_3mc", "share_of_atoms": 0.88, "formation_energy_eV_per_atom": -1.436, "structure_is_by_analogy": true}, {"formula": "Rb2O", "space_group": "Fm-3m", "share_of_atoms": 0.12, "formation_energy_eV_per_atom": -1.123, "structure_is_from": "the Materials Project"}], "energy_above_that_mixture_meV_per_atom": 9}, "structure": {"cell": {"a": 8.113, "c": 11.321}, "sites": [["Rb", "2c", 0, 0, 0.257], ["Rb", "6g", 0.0461, 0.3599, 0.0918], ["Rb", "6g", 0.075, 0.694, 0.4105], ["Ba", "2d", "1/3", "2/3", 0.7387], ["O", "1a", 0, 0, 0], ["O", "2d", "1/3", "2/3", 0.9645], ["O", "6g", 0.0611, 0.7067, 0.6595]], "relaxed_in": "r²SCAN+rVV10", "before_relaxation": {"source": "a calculated one from the Alexandria database", "space_group": "P-3", "cell": {"a": 8.337, "c": 11.542}, "sites": [["Rb", "2c", 0, 0, 0.2549], ["Rb", "6g", 0.0502, 0.3632, 0.0919], ["Rb", "6g", 0.0753, 0.6964, 0.4108], ["Ba", "2d", "1/3", "2/3", 0.7386], ["O", "1a", 0, 0, 0], ["O", "2d", "1/3", "2/3", 0.9644], ["O", "6g", 0.0617, 0.7063, 0.6604]]}}, "notes_on_the_results": {"notes": ["The relaxed crystal is itself among the listed phases, one from Alexandria.", "No moments survive from a start with parallel spins.", "The band gap is indirect, from M to Γ. The least direct gap lies at Γ."], "on_the_method": {"known_error": "On compounds with a large volume per atom in our tests, it missed measured formation enthalpies by 0.06 eV per atom and volumes by 1.7% on average. Its competing phases and elements may have used any of our builds. Put on one zero, their energies agreed within 0.13 meV per atom in nine of ten, but about one magnetic run in fifty ended in another state."}}, "run_times": {"relaxation_and_ground_state": ["The learned potential PET-MAD, first guess at the structure, which DFT may not use (25 atoms): 17 s on 4 vCPUs (AMD EPYC).", "r²SCAN+rVV10 single point, 2 runs (25 atoms): 13 s (18 k-points, spin-polarised) and 14 s (72 k-points) on 16 vCPUs (Intel Xeon).", "r²SCAN+rVV10 relaxation (25 atoms, 18 k-points, 5 steps): 9 s on 16 vCPUs (AMD EPYC).", "r²SCAN+rVV10 single point with band energies, 2 runs (25 atoms, 18 k-points): 14 s (bands at 25 k-points) and 17 s (bands at 37 k-points) on 16 vCPUs (Intel Xeon).", "Together these used 19 vCPU-minutes."]}}